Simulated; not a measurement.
{"formula": "SiAsTe3", "space_group": "R-3", "property": "point defect", "of": {"defect": "I on Te's site"}, "method": {"name": "DD-RSH-CAM supercell at one k-point, with the atoms held where r²SCAN+rVV10 left them after a search in PBEsol, and corrected for its size", "program": "VASP 6.6.1, with our DFT code for the band gap and the permittivities, and pydefect 0.10.1 for the correction", "known_error": "Seventeen donors' levels were 0.19 eV from measured ones on average, but the six deeper than 0.1 eV were 0.4 off and the worst 1.7."}, "notes": ["Charges from +1 to −1 were calculated, in a supercell of 50 atoms whose images lie 10.7 Å apart. There, at one mean-value k-point, away from Γ, VASP relaxed twelve defect structures with PBEsol, and then, with r²SCAN+rVV10, the best at each charge that the defect held. A relaxation stops, often at its first step in the second functional, once it is predicted to gain under 4 meV more in the first or 8 meV in the second, and that gain is counted. One that runs out of steps may have up to 50 meV left. The size correction (after Kumagai and Oba) uses a static permittivity of 12 to 66 by axis.", "Only the nearest neighbours are listed, so longer bonds may be left out.", "The remaining notes are on the crystal's structure and ground state.", "Without spin–orbit coupling, a narrow gap in r²SCAN+rVV10 of a compound of Sb, Te, Hg or Tl can be too wide as well as too narrow.", "With spin–orbit coupling a gap in r²SCAN+rVV10 is usually too narrow, so it needn't be nearer the real one than the gap without."], "caution": "Some of these results are doubtful; see the notes after them.", "structure": {"cell": {"a": 6.964, "c": 21.235}, "sites": [["Si", "6c", 0, 0, 0.0537], ["As", "6c", 0, 0, 0.3317], ["Te", "18f", 0.0026, 0.3488, 0.9127]], "relaxed_in": "r²SCAN+rVV10", "starting_structure": "a guess, made by putting other elements into another crystal's structure, and relaxing or resizing it with learned potentials"}, "values": {"host_band_gap_eV": 0.95, "stable_charges": [1, -1], "further_charges_may_be_stable": true, "transition_levels": [{"charges": "+1/-1", "above_valence_band_eV": 0.9, "below_conduction_band_eV": 0.05}]}, "ground_state": {"method": "r²SCAN+rVV10", "program": "our DFT code", "energy_above_hull_meV_per_atom": 2, "magnetic_order": "none"}, "notes_on_the_results": {"notes": ["VASP then ran DD-RSH-CAM on three of the defect's structures and on the perfect cell, with the atoms held. Those are the states that were stable in r²SCAN or might become so, and the hybrid hasn't tested any other charge. The valence-band top is the perfect cell's highest level, moved by r²SCAN's step from its k-point to the true top, and the gap of 1.0 eV is DD-RSH-CAM's by our DFT code. These values leave out spin–orbit coupling, which narrows the ground state's gap by 0.11 eV. DD-RSH-CAM's share of exact exchange falls from 100% at short range to 6% at long range, which is the inverse of the crystal's electronic permittivity, and is half way between at 0.4 Å.", "As the Fermi level rises through the gap, the defect's charge goes from +1 to −1. (+1/−1) lies 0.90 eV above the valence-band top and 0.05 eV below the conduction-band bottom. It takes more than one electron at once, but there the charge 0 lies 0.05 eV higher by a hydrogen-like estimate, so near that a negative U isn't shown.", "Counting from the valence-band top, the study from r²SCAN+rVV10's energies, in HSE06's gap of 1.0 eV, has (+1/−1) at 1.00 eV. That puts (+1/−1) 0.03 eV below HSE06's conduction-band bottom.", "At a charge of +1, it has 1 Si at 2.53 Å, where Te had 1 Si at 2.52 Å and 2 As at 2.90 to 2.97 Å (of which 2 As are now 3.33 to 3.40 Å away). At a charge of −1, it has 1 Si at 2.90 Å and 2 As at 2.95 to 3.16 Å, where Te had 1 Si at 2.52 Å and 2 As at 2.90 to 2.97 Å, and lies 0.5 Å off the site, and 2 Si atoms have moved 0.8 to 0.9 Å off their sites.", "At a charge of −1 at least one starting structure didn't settle, or rearranged the whole cell, and is left out.", "The level (+1/−1) lies so near the conduction-band bottom that the charge −1 may not be stable."]}, "run_times": {"this_property": ["Our DFT code, r²SCAN DFPT permittivity and Born charges with their ground state (10 atoms, 98 k-points, further k-points of its own for the field's response): 83 s on 16 vCPUs (AMD EPYC).", "Our DFT code, RPA@r²SCAN dielectric matrix at one q-point with its ground state (10 atoms, 4 k-points, 1,240 empty bands, 150 eV screening cutoff): 28 s on 16 vCPUs (AMD EPYC).", "Our DFT code, DD-RSH-CAM single point (10 atoms, 4×4×4 k-mesh): 87 s on 16 vCPUs (AMD EPYC).", "Our DFT code, DD-RSH-CAM's screened stand-in single point with band energies (10 atoms, 4×4×4 k-mesh, bands at 2 k-points): 2.6 min on 16 vCPUs (AMD EPYC).", "Our DFT code, r²SCAN single point, 2 runs (10 atoms): 8 s (50 k-points) and 16 s (162 k-points) on 4 vCPUs (AMD EPYC).", "Our DFT code, r²SCAN single point with band energies, 2 runs (10 atoms, 98 k-points): 9 s (bands at 89 k-points) and 10 s (bands at 67 k-points) on 16 vCPUs (AMD EPYC).", "Our DFT code, r²SCAN single point with band energies, 3 runs (10 atoms): from 6 s (81 k-points, bands at 4 k-points) to 18 s (98 k-points, bands at 45 k-points) on 4 vCPUs (AMD EPYC), summing to 37 s.", "Our DFT code, HSE06 single point with band energies (10 atoms, 4×4×4 k-mesh, bands at 2 k-points): 3.4 min on 16 vCPUs (Intel Xeon).", "Our DFT code, r²SCAN DFPT Γ-point phonons, permittivity and Born charges with their ground state (10 atoms, 98 k-points, further k-points of its own for the field's response): 1.9 min on 16 vCPUs (AMD EPYC).", "pydefect, finite-size charge corrections, 18 runs: 3 to 5 s each on 4 vCPUs (AMD EPYC), summing to 65 s.", "Its runs, timed or not, include those on the perfect crystal, and the semilocal search for the defect's structures."]}}